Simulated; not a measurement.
{"series": "A free film of polar orthorhombic (Pca2₁) Hf0.5Zr0.5O2 with (011) faces, 8 layers of cations thick, at -3% biaxial strain", "what_changes": "what cancels the polarisation's bound charge", "about": "These values are gathered from the members' own records, and the series may have further members that aren't given here. A pair of members is compared in the methods that have both. The methods disagree on it if two put it in opposite orders, each by more than any stated margin, and it's otherwise too close to tell if one is within that margin. Signs are counted likewise. A percentage is null where the mean size is within the margin. Agreement between methods doesn't show that they're right.", "quantities": [{"quantity": "the film's gap, in eV", "methods_and_checks": [{"for": ["nothing"], "about": "Single points, in VASP unless another code is named, on r²SCAN+rVV10 structures that the learned potential PET-MAD searched, at 0 K with static nuclei. One-shot HSE06 is HSE06's energy and levels on r²SCAN+rVV10's orbitals, without self-consistency. The crystals' ionisation energies in HSE06, one-shot or self-consistent, against 9 from photoemission on oxides and GaN: 7% off on average (our mark is 10%), and 3 are too large in size; the changes between them are 71% off (mark 50%), and 24 of 27 go the right way. This missed our marks. A search with twice the effort, from another seed, found a lower form, by over 0.02 J/m², in 0 of 40 bare films that keep their phase. The largest gain was 0.00 J/m², or 0% of their mean surface energy. The records give the forms so found, but a film with no such start may have missed as much. One-shot gaps are wider than self-consistent ones by 10% in TiO2, 32% in CeO2, and within 5% of them in our other compounds that had both."}, {"for": ["1 × (OH⁻ added on the polarisation's positive face and H⁺ added on its negative one)"], "about": "Single points, in VASP unless another code is named, on r²SCAN+rVV10 structures that the learned potential PET-MAD searched, at 0 K with static nuclei. One-shot HSE06 is HSE06's energy and levels on r²SCAN+rVV10's orbitals, without self-consistency. The crystals' ionisation energies in HSE06, one-shot or self-consistent, against 9 from photoemission on oxides and GaN: 7% off on average (our mark is 10%), and 3 are too large in size; the changes between them are 71% off (mark 50%), and 24 of 27 go the right way. This missed our marks. A search with twice the effort, from another seed, found a lower form, by over 0.02 J/m², in 3 of 34 films with an ending or moved ions that keep their phase. The largest gain was 0.09 J/m², or 8% of their mean surface energy. The records give the forms so found, but a film with no such start may have missed as much. With hydrogen on the faces, the levels depend on which of several nearly tied arrangements is lowest. In 33 of our first 94 watered films with several forms, those within 0.1 eV of each other differed by over 0.5 eV in the vacuum's step, and by up to 1.9 eV, or 30% of an ionisation energy. One-shot gaps are wider than self-consistent ones by 10% in TiO2, 32% in CeO2, and within 5% of them in our other compounds that had both."}], "members": [{"member": "nothing", "note": "A film that we count as having left this phase is 0.79 J/m² lower in r²SCAN+rVV10. Its faces have over 11 μC/cm² of uncancelled charge. Any faces with which it leaves its phase are passed over, so its faces needn't be those that it has at other thicknesses.", "r²SCAN+rVV10": 1.84, "one-shot HSE06": 3.05, "HSE06": 2.76}, {"member": "1 × (OH⁻ added on the polarisation's positive face and H⁺ added on its negative one)", "note": "A film that we count as having left this phase is 0.05 J/m² lower in r²SCAN+rVV10. The bare film that its change counts from lies on another cut of the crystal, so that change includes rearranging the film from one cut to the other. The bare film that its change counts from is only metastable, 0.79 J/m² over one that has left the phase, in r²SCAN+rVV10.", "r²SCAN+rVV10": 3.69, "one-shot HSE06": 4.92, "HSE06": 4.7}], "agreement": {"margin": 0.05, "all methods": {"on_each_member's_sign": {"agree": 2, "disagree": 0}, "on_each_pair's_order": {"agree": 1, "disagree": 0}}, "one-shot HSE06 against r²SCAN+rVV10": {"on_each_member's_sign": {"agree": 2, "disagree": 0}, "on_each_pair's_order": {"agree": 1, "disagree": 0}, "mean_difference": 1.22, "mean_absolute_difference_as_percent_of_the_mean_size": 44.1, "mean_absolute_difference_in_changes_between_members_as_percent_of_their_mean_size": 1.1}, "HSE06 against r²SCAN+rVV10": {"on_each_member's_sign": {"agree": 2, "disagree": 0}, "on_each_pair's_order": {"agree": 1, "disagree": 0}, "mean_difference": 0.965, "mean_absolute_difference_as_percent_of_the_mean_size": 34.9, "mean_absolute_difference_in_changes_between_members_as_percent_of_their_mean_size": 4.9}}}, {"quantity": "the vacuum's level beside the polarisation's negative face, over that beside its positive one, in eV", "methods_and_checks": [{"for": ["nothing"], "about": "Single points, in VASP unless another code is named, on r²SCAN+rVV10 structures that the learned potential PET-MAD searched, at 0 K with static nuclei. One-shot HSE06 is HSE06's energy and levels on r²SCAN+rVV10's orbitals, without self-consistency. It hasn't been checked against measurements. A search with twice the effort, from another seed, found a lower form, by over 0.02 J/m², in 0 of 40 bare films that keep their phase. The largest gain was 0.00 J/m², or 0% of their mean surface energy. The records give the forms so found, but a film with no such start may have missed as much."}, {"for": ["1 × (OH⁻ added on the polarisation's positive face and H⁺ added on its negative one)"], "about": "Single points, in VASP unless another code is named, on r²SCAN+rVV10 structures that the learned potential PET-MAD searched, at 0 K with static nuclei. One-shot HSE06 is HSE06's energy and levels on r²SCAN+rVV10's orbitals, without self-consistency. It hasn't been checked against measurements. A search with twice the effort, from another seed, found a lower form, by over 0.02 J/m², in 3 of 34 films with an ending or moved ions that keep their phase. The largest gain was 0.09 J/m², or 8% of their mean surface energy. The records give the forms so found, but a film with no such start may have missed as much. With hydrogen on the faces, the levels depend on which of several nearly tied arrangements is lowest. In 33 of our first 94 watered films with several forms, those within 0.1 eV of each other differed by over 0.5 eV in the vacuum's step, and by up to 1.9 eV, or 30% of an ionisation energy."}], "members": [{"member": "nothing", "note": "A film that we count as having left this phase is 0.79 J/m² lower in r²SCAN+rVV10. Its faces have over 11 μC/cm² of uncancelled charge. Any faces with which it leaves its phase are passed over, so its faces needn't be those that it has at other thicknesses.", "r²SCAN+rVV10": 1.44, "r²SCAN": 1.43, "PBEsol": 1.2, "LDA": 1.22}, {"member": "1 × (OH⁻ added on the polarisation's positive face and H⁺ added on its negative one)", "note": "A film that we count as having left this phase is 0.05 J/m² lower in r²SCAN+rVV10. The bare film that its change counts from lies on another cut of the crystal, so that change includes rearranging the film from one cut to the other. The bare film that its change counts from is only metastable, 0.79 J/m² over one that has left the phase, in r²SCAN+rVV10.", "r²SCAN+rVV10": -1.18, "r²SCAN": -1.19, "PBEsol": -1.01, "LDA": -0.95}], "agreement": {"margin": 0.05, "all methods": {"on_each_member's_sign": {"agree": 2, "disagree": 0}, "on_each_pair's_order": {"agree": 1, "disagree": 0}}, "r²SCAN against r²SCAN+rVV10": {"on_each_member's_sign": {"agree": 2, "disagree": 0}, "on_each_pair's_order": {"agree": 1, "disagree": 0}, "mean_difference": -0.01, "mean_absolute_difference_as_percent_of_the_mean_size": 0.8, "mean_absolute_difference_in_changes_between_members_as_percent_of_their_mean_size": 0.0}, "PBEsol against r²SCAN+rVV10": {"on_each_member's_sign": {"agree": 2, "disagree": 0}, "on_each_pair's_order": {"agree": 1, "disagree": 0}, "mean_difference": -0.035, "mean_absolute_difference_as_percent_of_the_mean_size": 15.6, "mean_absolute_difference_in_changes_between_members_as_percent_of_their_mean_size": 15.6}, "LDA against r²SCAN+rVV10": {"on_each_member's_sign": {"agree": 2, "disagree": 0}, "on_each_pair's_order": {"agree": 1, "disagree": 0}, "mean_difference": 0.005, "mean_absolute_difference_as_percent_of_the_mean_size": 17.2, "mean_absolute_difference_in_changes_between_members_as_percent_of_their_mean_size": 17.2}}}, {"quantity": "the polar shift in the film's middle, as a percentage of the crystal's", "methods_and_checks": [{"for": ["nothing"], "about": "Single points, in VASP unless another code is named, on r²SCAN+rVV10 structures that the learned potential PET-MAD searched, at 0 K with static nuclei. One-shot HSE06 is HSE06's energy and levels on r²SCAN+rVV10's orbitals, without self-consistency. It hasn't been checked against measurements. A search with twice the effort, from another seed, found a lower form, by over 0.02 J/m², in 0 of 40 bare films that keep their phase. The largest gain was 0.00 J/m², or 0% of their mean surface energy. The records give the forms so found, but a film with no such start may have missed as much."}, {"for": ["1 × (OH⁻ added on the polarisation's positive face and H⁺ added on its negative one)"], "about": "Single points, in VASP unless another code is named, on r²SCAN+rVV10 structures that the learned potential PET-MAD searched, at 0 K with static nuclei. One-shot HSE06 is HSE06's energy and levels on r²SCAN+rVV10's orbitals, without self-consistency. It hasn't been checked against measurements. A search with twice the effort, from another seed, found a lower form, by over 0.02 J/m², in 3 of 34 films with an ending or moved ions that keep their phase. The largest gain was 0.09 J/m², or 8% of their mean surface energy. The records give the forms so found, but a film with no such start may have missed as much. With hydrogen on the faces, the levels depend on which of several nearly tied arrangements is lowest. In 33 of our first 94 watered films with several forms, those within 0.1 eV of each other differed by over 0.5 eV in the vacuum's step, and by up to 1.9 eV, or 30% of an ionisation energy."}], "members": [{"member": "nothing", "note": "A film that we count as having left this phase is 0.79 J/m² lower in r²SCAN+rVV10. Its faces have over 11 μC/cm² of uncancelled charge. Any faces with which it leaves its phase are passed over, so its faces needn't be those that it has at other thicknesses.", "r²SCAN+rVV10": 69.0}, {"member": "1 × (OH⁻ added on the polarisation's positive face and H⁺ added on its negative one)", "note": "A film that we count as having left this phase is 0.05 J/m² lower in r²SCAN+rVV10. The bare film that its change counts from lies on another cut of the crystal, so that change includes rearranging the film from one cut to the other. The bare film that its change counts from is only metastable, 0.79 J/m² over one that has left the phase, in r²SCAN+rVV10.", "r²SCAN+rVV10": 78.0}]}]}